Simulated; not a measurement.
{"formula": "Sr2MgBiSb", "space_group": "Cmc2_1", "property": "point defect", "of": {"defect": "C on Bi's site"}, "method": {"name": "r²SCAN+rVV10 supercell at one k-point, searched from several starting structures in PBEsol, corrected for its size, and set against HSE06's band edges", "program": "VASP 6.6.1, with our DFT code for the band edges and the permittivity, and pydefect 0.10.1 for the correction", "known_error": "Twenty-four acceptors' levels were 0.26 eV from measured ones on average, and mostly too deep, and localised holes were up to 0.8 eV too deep; formation energies were 0.5 eV off for Schottky and Frenkel pairs, nearly all in halides, and a like calculation of neutral oxygen vacancies was 0.8 eV off."}, "notes": ["Charges from +1 to −1 were calculated, in a supercell of 50 atoms whose images lie 12.2 Å apart. There, at one mean-value k-point, away from Γ, VASP relaxed eight defect structures with PBEsol, and then, with r²SCAN+rVV10, the best at each charge that the defect held. A relaxation stops, often at its first step in the second functional, once it is predicted to gain under 4 meV more in the first or 8 meV in the second, and that gain is counted. One that runs out of steps may have up to 50 meV left. The size correction (after Kumagai and Oba) uses a static permittivity of 14.9 to 15.8 by axis.", "Only the nearest neighbours are listed, so longer bonds may be left out.", "The remaining notes are on the crystal's structure and ground state.", "Without spin–orbit coupling, the gap in r²SCAN+rVV10 of a compound of Pb, Bi or Po can be far wider than the real one, as it is in PbTe and Bi₂Te₃.", "With spin–orbit coupling a gap in r²SCAN+rVV10 is usually too narrow, so it needn't be nearer the real one than the gap without."], "caution": "Some of these results are doubtful; see the notes after them.", "structure": {"cell": {"a": 4.822, "b": 18.128, "c": 7.845}, "sites": [["Sr", "4a", 0, 0.0262, 0], ["Sr", "4a", 0, 0.1993, 0.3149], ["Mg", "4a", 0, 0.4051, 0.1557], ["Bi", "4a", 0, 0.173, 0.7501], ["Sb", "4a", 0, 0.4371, 0.7875]], "relaxed_in": "r²SCAN+rVV10", "starting_structure": "a calculated one from the Open Quantum Materials Database"}, "values": {"host_band_gap_eV": 1.18, "stable_charges": [0, -1], "further_charges_may_be_stable": true, "transition_levels": [{"charges": "0/-1", "above_valence_band_eV": 0.35, "below_conduction_band_eV": 0.83, "kind": "hole localised at the defect"}], "formation_energy_with_fermi_level_at_valence_band_top_eV": {"0": 2.78, "-1": 3.13}, "formation_energy_with_fermi_level_in_mid_gap_eV": 2.54, "growth_for_these_energies": {"favours_the_defect": "most", "chemical_potentials_from_elements_at_0_K_eV": {"C": 0.0, "Bi": -1.67}, "in_equilibrium_with": ["elemental C", "elemental Mg", "solid Sr₂MgSb₂ from OQMD", "solid Sr₅Bi₃ from the Materials Project"]}, "unpaired_electrons": {"0": 1, "-1": 0}, "capture_of_a_carrier": {"charge_before": 0, "captures": "electron", "zero_phonon_line_eV": 0.83, "relaxation_energy_eV": 0.39, "mean_phonon_energy_meV": 16, "huang_rhys_factor": 24.0, "classical_barrier_to_nonradiative_capture_eV": 0.13, "emission_peak_if_radiative_eV": 0.44, "emission_width_at_300_K_eV": 0.34}}, "ground_state": {"method": "r²SCAN+rVV10", "program": "our DFT code", "energy_above_hull_meV_per_atom": 0, "magnetic_order": "none"}, "notes_on_the_results": {"notes": ["Aligned by the mean electrostatic potential, HSE06's valence-band top lies 0.15 eV below r²SCAN+rVV10's, and its conduction-band bottom 0.04 eV above r²SCAN+rVV10's, whose gap is 0.98 eV with the supercell's settings. These values leave out spin–orbit coupling, which narrows the ground state's gap by 0.34 eV. Unless it is said below, a deep level stays put while those edges move, so its depth changes by that edge's shift.", "At the level (0/−1) the hole is localised on a single C (one with 2 Mg and 4 Sr neighbours). Its energy is taken from the orbital that it empties, in the distorted cell with that orbital filled, since r²SCAN would spread it out, and moves with the valence-band top from r²SCAN to HSE06. It isn't known whether the defect can turn positive, since no starting structure put a second hole into the first one's distortion.", "At a charge of −1, it has 2 Mg at 2.27 Å and 4 Sr at 2.80 to 3.00 Å, where Bi had 2 Mg at 2.89 Å and 4 Sr at 3.31 to 3.45 Å, and lies 0.4 Å off the site. At a charge of 0 the defect has the localised hole. 54% of its orbital is on one C, with 19% in all on two Sr nearby. The C's 2 bonds to Mg, of 2.27 Å, shorten by 0.07 Å, and its 4 bonds to Sr, of 2.80 to 3.00 Å, change by between −0.17 and +1.20 Å. The C moves 0.77 Å relative to those neighbours.", "At a charge of 0 the defect can capture an electron from the conduction-band bottom, which frees 0.83 eV. The atoms then move, by 10.3 amu^½ Å in mass-weighted distance, and give 0.39 eV to phonons, so the emission peaks at 0.44 eV. Of that relaxation, 0.08 eV is the correction for the cell's size, mostly for the ions' polarisation beyond it. The motion and its forces are only those within the cell. By the forces that set off that motion, the phonons' mean energy is 16 meV, and so the Huang–Rhys factor is 24. That makes the band 0.19 eV wide at half its height in the cold, and 0.34 eV at 300 K. The two states' parabolas cross 0.13 eV up, which is the classical barrier to capture without light. Any error in HSE06's gap passes into these energies. Stiff modes rule the phonons' mean energy, so the Huang–Rhys factor is a lower bound. In our tests in GaN, this method's emission peaks were 0.15 to 0.9 eV too low."]}, "run_times": {"this_property": ["Our DFT code, r²SCAN single point, 2 runs (10 atoms): 14 s (36 k-points) and 28 s (144 k-points) on 4 vCPUs (AMD EPYC).", "Our DFT code, r²SCAN single point with band energies, 2 runs (10 atoms, 36 k-points): 17 s (bands at 17 k-points) and 34 s (bands at 62 k-points) on 4 vCPUs (AMD EPYC).", "Our DFT code, HSE06 single point with band energies (10 atoms, 48 k-points, bands at 1 k-point): 2.0 min on 16 vCPUs (AMD EPYC).", "Our DFT code, r²SCAN single point with band energies (10 atoms, 48 k-points, bands at 4 k-points): 8 s on 4 vCPUs (AMD EPYC).", "Our DFT code, r²SCAN DFPT Γ-point phonons, permittivity and Born charges with their ground state (10 atoms, 80 k-points, 270-point k-mesh for the density and further k-points of its own for the field's response): 1.7 min on 16 vCPUs (AMD EPYC).", "pydefect, finite-size charge corrections, 10 runs: 2 to 3 s each on 4 vCPUs, summing to 21 s.", "Its runs, timed or not, include those on the perfect crystal, and any on an element, but not those behind its hull of competing phases."]}}